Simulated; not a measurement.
{"formula": "HoCo3Cu2", "space_group": "P6/mmm", "property": "Bader charges", "method": {"name": "r²SCAN, with Bader's analysis of the density", "program": "our DFT code", "known_error": "In our tests on ten compounds of lanthanides with 4f in the core, our DFT code's charge on the lanthanide was 0.03 to 0.08 e higher than VASP's, and no other element's differed by more."}, "notes": ["A Bader charge is not an oxidation state: in a salt it's usually smaller, and in an alloy it also counts how the atoms share the space.", "Our own script averages the atoms' charges, and gives any maximum of the density on a bond between two like atoms of a non-metal or metalloid to those atoms.", "Electrons between the atoms, as in an electride, count as an atom's unless the density has a maximum there.", "The remaining notes are on the crystal's structure and ground state.", "Ho is calculated as trivalent, with its 4f electrons held in the core, so their moment and levels are left out. Its PAW file is pslibrary's, regenerated with an added f projector that was set by agreement with VASP.", "r²SCAN puts the magnetic metals Cr, Fe and Co too low in energy beside many of their compounds, so one that has been made can seem unstable, most of all where that element is among its competing phases.", "r²SCAN can give a metal moments that are too large, or that the real one lacks, and can choose the wrong order."], "structure": {"cell": {"a": 4.844, "c": 4.105}, "sites": [["Ho", "1a", 0, 0, 0], ["Co", "3g", 0.5, 0, 0.5], ["Cu", "2c", "1/3", "2/3", 0]], "relaxed_in": "r²SCAN", "starting_structure": "a calculated one from the Materials Project"}, "values": {"mean_charges_e": {"Ho": 1.61, "Co": -0.26, "Cu": -0.42}, "mean_basin_volumes_Å3": {"Ho": 15.2, "Co": 14.0, "Cu": 13.1}}, "ground_state": {"method": "r²SCAN", "program": "our DFT code", "energy_above_hull_meV_per_atom": 41, "magnetic_order_without_4f_moments": "antiferromagnetic"}, "run_times": {"this_property": ["Our DFT code, r²SCAN single point with Bader charges (12 atoms, 600 k-points, spin-polarised): 21 s on 16 vCPUs (AMD EPYC)."]}}